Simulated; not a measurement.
{"series": "Competing phases: rutile TiO₂ with 3 M for Ti and 1 interstitial M in 12 formula units, in the lowest arrangement found, stress-free", "what_changes": "M", "about": "These values are gathered from the members' own records, and the series may have further members that aren't given here. A pair of members is compared in the methods that have both. The methods disagree on it if two put it in opposite orders, each by more than any stated margin, and it's otherwise too close to tell if one is within that margin. Signs are counted likewise. A percentage is null where the mean size is within the margin. Agreement between methods doesn't show that they're right.", "quantities": [{"quantity": "the anatase phase's energy over the rutile one's, in meV per formula unit", "methods_and_checks": ["DFT in VASP at 0 K, in small ordered cells, from structures that the learned potential PET-MAD proposed. Each functional has its own relaxations, but for HSE06, which is on the r²SCAN+rVV10 structures. Of the checks against measurements that bear on such cells, r²SCAN+rVV10 passed none and missed 1, as the members' records say. A doped cell is one arrangement in one shape of cell, either of which can decide the sign of a change. Every method here puts undoped anatase, brookite and α-PbO₂-type TiO₂ below rutile, though all three are measured to lie above it."], "members": [{"member": "B", "note": "As the cell repeats, its added B atoms form endless sheets of sites under 4.7 Å apart. The rutile cell is partly rebuilt, since its framework has 1 bond that the ideal phase lacks. The anatase cell ends in another form in PBEsol than in r²SCAN+rVV10 and the LDA, so their values are for different structures, in which some distances differ by about 1.1 Å or more, even at one volume. The anatase cell is partly rebuilt, since in r²SCAN+rVV10 and the LDA its framework has 2 bonds that the ideal phase lacks. The functionals end in different forms of the anatase cell, whose framework's bonds number 65 in r²SCAN+rVV10, 61 in PBEsol and 66 in the LDA. HSE06's energy for the anatase cell isn't for the form that r²SCAN+rVV10 kept, but for another of that functional's relaxed forms, which HSE06 puts 42 meV per formula unit lower.", "r²SCAN+rVV10": 53.7, "PBEsol": -1.8, "LDA": 9.7, "HSE06": -41.8}, {"member": "Ga", "note": "As the cell repeats, its added Ga atoms form endless sheets of sites under 4.7 Å apart. ", "r²SCAN+rVV10": 12.1, "PBEsol": -37.7, "LDA": -12.2, "HSE06": -69.0}, {"member": "Sc", "note": "As the cell repeats, its added Sc atoms form endless sheets of sites under 4.7 Å apart. ", "r²SCAN+rVV10": -50.5, "PBEsol": -97.4, "LDA": -79.2, "HSE06": -120.0}], "agreement": {"margin": 1.5, "all methods": {"on_each_member's_sign": {"agree": 1, "disagree": 2}, "on_each_pair's_order": {"agree": 3, "disagree": 0}}, "PBEsol against r²SCAN+rVV10": {"on_each_member's_sign": {"agree": 1, "disagree": 2}, "on_each_pair's_order": {"agree": 3, "disagree": 0}, "mean_difference": -50.7, "mean_absolute_difference_as_percent_of_the_mean_size": 130.9, "mean_absolute_difference_in_changes_between_members_as_percent_of_their_mean_size": 8.3}, "LDA against r²SCAN+rVV10": {"on_each_member's_sign": {"agree": 2, "disagree": 1}, "on_each_pair's_order": {"agree": 3, "disagree": 0}, "mean_difference": -32.3, "mean_absolute_difference_as_percent_of_the_mean_size": 83.4, "mean_absolute_difference_in_changes_between_members_as_percent_of_their_mean_size": 18.9}, "HSE06 against r²SCAN+rVV10": {"on_each_member's_sign": {"agree": 1, "disagree": 2}, "on_each_pair's_order": {"agree": 3, "disagree": 0}, "mean_difference": -82.0, "mean_absolute_difference_as_percent_of_the_mean_size": 211.6, "mean_absolute_difference_in_changes_between_members_as_percent_of_their_mean_size": 25.0}}}]}